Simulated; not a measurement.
{"series": "Responses to fields and strains: Wurtzites, in a cell of 48 formula units, as a film at -3% strain", "what_changes": "the host", "about": "These values are gathered from the members' own records, and the series may have further members that aren't given here. A pair of members is compared in the methods that have both. The methods disagree on it if two put it in opposite orders, each by more than any stated margin, and it's otherwise too close to tell if one is within that margin. Signs are counted likewise. A percentage is null where the mean size is within the margin. Agreement between methods doesn't show that they're right.", "quantities": [{"quantity": "the wurtzite phase's static permittivity along c", "methods_and_checks": [{"for": ["AlN"], "about": "DFT, for one domain at 0 K, from structures that the learned potential PET-MAD proposed. Each functional has its own relaxations. Against measurements, the static permittivity of stress-free cells in r²SCAN+rVV10 had errors of −35 to +15% (9 values) in AlN and its alloys."}, {"for": ["GaN"], "about": "DFT, for one domain at 0 K, from structures that the learned potential PET-MAD proposed. Each functional has its own relaxations. Against measurements, the static permittivity of stress-free cells in r²SCAN+rVV10 had errors of +0 to +1% (2 values) in GaN."}, {"for": ["ZnO"], "about": "DFT, for one domain at 0 K, from structures that the learned potential PET-MAD proposed. Each functional has its own relaxations. Against measurements, the static permittivity of stress-free cells in r²SCAN+rVV10 had errors of +12 to +18% (2 values) in ZnO and its alloys."}], "members": [{"member": "AlN", "r²SCAN+rVV10": 8.66, "r²SCAN": 8.69, "PBEsol": 9.24, "LDA": 9.0}, {"member": "GaN", "r²SCAN+rVV10": 10.19, "r²SCAN": 10.28, "PBEsol": 10.79, "LDA": 10.33}, {"member": "ZnO", "r²SCAN+rVV10": 8.94, "r²SCAN": 9.05, "PBEsol": 10.27, "LDA": 9.55}], "agreement": {"margin": 0.05, "all methods": {"on_each_member's_sign": {"agree": 3, "disagree": 0}, "on_each_pair's_order": {"agree": 3, "disagree": 0}}, "r²SCAN against r²SCAN+rVV10": {"on_each_member's_sign": {"agree": 3, "disagree": 0}, "on_each_pair's_order": {"agree": 3, "disagree": 0}, "mean_difference": 0.0767, "mean_absolute_difference_as_percent_of_the_mean_size": 0.8, "mean_absolute_difference_in_changes_between_members_as_percent_of_their_mean_size": 5.2}, "PBEsol against r²SCAN+rVV10": {"on_each_member's_sign": {"agree": 3, "disagree": 0}, "on_each_pair's_order": {"agree": 3, "disagree": 0}, "mean_difference": 0.837, "mean_absolute_difference_as_percent_of_the_mean_size": 9.0, "mean_absolute_difference_in_changes_between_members_as_percent_of_their_mean_size": 49.0}, "LDA against r²SCAN+rVV10": {"on_each_member's_sign": {"agree": 3, "disagree": 0}, "on_each_pair's_order": {"agree": 3, "disagree": 0}, "mean_difference": 0.363, "mean_absolute_difference_as_percent_of_the_mean_size": 3.9, "mean_absolute_difference_in_changes_between_members_as_percent_of_their_mean_size": 30.7}}}, {"quantity": "the wurtzite phase's e33, in C/m²", "methods_and_checks": [{"for": ["AlN"], "about": "DFT, for one domain at 0 K, from structures that the learned potential PET-MAD proposed. Each functional has its own relaxations. Against measurements, the constants e of stress-free cells in r²SCAN+rVV10 had errors of −13 to +24% (14 values) in AlN and its alloys."}, {"for": ["GaN"], "about": "DFT, for one domain at 0 K, from structures that the learned potential PET-MAD proposed. Each functional has its own relaxations. This quantity wasn't checked against measurements in GaN."}, {"for": ["ZnO"], "about": "DFT, for one domain at 0 K, from structures that the learned potential PET-MAD proposed. Each functional has its own relaxations. Against measurements, the constants e of stress-free cells in r²SCAN+rVV10 had errors of +9 to +43% (3 values) in ZnO and its alloys."}], "members": [{"member": "AlN", "r²SCAN+rVV10": 1.03, "r²SCAN": 0.98, "PBEsol": 1.08, "LDA": 1.14}, {"member": "GaN", "r²SCAN+rVV10": 0.49, "r²SCAN": 0.43, "PBEsol": 0.46, "LDA": 0.53}, {"member": "ZnO", "r²SCAN+rVV10": 1.0, "r²SCAN": 0.95, "PBEsol": 0.94, "LDA": 1.02}], "agreement": {"margin": 0.015, "all methods": {"on_each_member's_sign": {"agree": 3, "disagree": 0}, "on_each_pair's_order": {"agree": 3, "disagree": 0}}, "r²SCAN against r²SCAN+rVV10": {"on_each_member's_sign": {"agree": 3, "disagree": 0}, "on_each_pair's_order": {"agree": 3, "disagree": 0}, "mean_difference": -0.0533, "mean_absolute_difference_as_percent_of_the_mean_size": 6.3, "mean_absolute_difference_in_changes_between_members_as_percent_of_their_mean_size": 1.9}, "PBEsol against r²SCAN+rVV10": {"on_each_member's_sign": {"agree": 3, "disagree": 0}, "on_each_pair's_order": {"agree": 3, "disagree": 0}, "mean_difference": -0.0133, "mean_absolute_difference_as_percent_of_the_mean_size": 5.6, "mean_absolute_difference_in_changes_between_members_as_percent_of_their_mean_size": 20.4}, "LDA against r²SCAN+rVV10": {"on_each_member's_sign": {"agree": 3, "disagree": 0}, "on_each_pair's_order": {"agree": 3, "disagree": 0}, "mean_difference": 0.0567, "mean_absolute_difference_as_percent_of_the_mean_size": 6.7, "mean_absolute_difference_in_changes_between_members_as_percent_of_their_mean_size": 16.7}}}, {"quantity": "the wurtzite phase's d33 with its plane clamped, in pm/V", "methods_and_checks": [{"for": ["AlN"], "about": "DFT, for one domain at 0 K, from structures that the learned potential PET-MAD proposed. Each functional has its own relaxations. Against measurements, the constants d of stress-free cells in r²SCAN+rVV10 had errors of −22 to +28% (9 values) in AlN and its alloys."}, {"for": ["GaN"], "about": "DFT, for one domain at 0 K, from structures that the learned potential PET-MAD proposed. Each functional has its own relaxations. This quantity wasn't checked against measurements in GaN."}, {"for": ["ZnO"], "about": "DFT, for one domain at 0 K, from structures that the learned potential PET-MAD proposed. Each functional has its own relaxations. Against measurements, the constants d of stress-free cells in r²SCAN+rVV10 had errors of +71 to +122% (2 values) in ZnO and its alloys."}], "members": [{"member": "AlN", "r²SCAN+rVV10": 2.17, "r²SCAN": 2.08, "PBEsol": 2.45, "LDA": 2.47}, {"member": "GaN", "r²SCAN+rVV10": 1.04, "r²SCAN": 0.93, "PBEsol": 1.02, "LDA": 1.1}, {"member": "ZnO", "r²SCAN+rVV10": 3.45, "r²SCAN": 3.31, "PBEsol": 3.38, "LDA": 3.31}], "agreement": {"margin": 0.05, "all methods": {"on_each_member's_sign": {"agree": 3, "disagree": 0}, "on_each_pair's_order": {"agree": 3, "disagree": 0}}, "r²SCAN against r²SCAN+rVV10": {"on_each_member's_sign": {"agree": 3, "disagree": 0}, "on_each_pair's_order": {"agree": 3, "disagree": 0}, "mean_difference": -0.113, "mean_absolute_difference_as_percent_of_the_mean_size": 5.1, "mean_absolute_difference_in_changes_between_members_as_percent_of_their_mean_size": 2.1}, "PBEsol against r²SCAN+rVV10": {"on_each_member's_sign": {"agree": 3, "disagree": 0}, "on_each_pair's_order": {"agree": 3, "disagree": 0}, "mean_difference": 0.0633, "mean_absolute_difference_as_percent_of_the_mean_size": 5.6, "mean_absolute_difference_in_changes_between_members_as_percent_of_their_mean_size": 14.5}, "LDA against r²SCAN+rVV10": {"on_each_member's_sign": {"agree": 3, "disagree": 0}, "on_each_pair's_order": {"agree": 3, "disagree": 0}, "mean_difference": 0.0733, "mean_absolute_difference_as_percent_of_the_mean_size": 7.5, "mean_absolute_difference_in_changes_between_members_as_percent_of_their_mean_size": 18.3}}}, {"quantity": "the wurtzite phase's thickness coupling kt², in %", "methods_and_checks": [{"for": ["AlN"], "about": "DFT, for one domain at 0 K, from structures that the learned potential PET-MAD proposed. Each functional has its own relaxations. Against measurements, the coupling of stress-free cells in r²SCAN+rVV10 had errors of −4 to +94% (7 values) in AlN and its alloys."}, {"for": ["GaN"], "about": "DFT, for one domain at 0 K, from structures that the learned potential PET-MAD proposed. Each functional has its own relaxations. This quantity wasn't checked against measurements in GaN."}, {"for": ["ZnO"], "about": "DFT, for one domain at 0 K, from structures that the learned potential PET-MAD proposed. Each functional has its own relaxations. This quantity wasn't checked against measurements in ZnO."}], "members": [{"member": "AlN", "r²SCAN+rVV10": 2.8, "r²SCAN": 2.6, "PBEsol": 3.1, "LDA": 3.4}, {"member": "GaN", "r²SCAN+rVV10": 0.6, "r²SCAN": 0.4, "PBEsol": 0.5, "LDA": 0.6}, {"member": "ZnO", "r²SCAN+rVV10": 4.2, "r²SCAN": 3.8, "PBEsol": 3.4, "LDA": 3.8}], "agreement": {"margin": 0.15, "all methods": {"on_each_member's_sign": {"agree": 3, "disagree": 0}, "on_each_pair's_order": {"agree": 3, "disagree": 0}}, "r²SCAN against r²SCAN+rVV10": {"on_each_member's_sign": {"agree": 3, "disagree": 0}, "on_each_pair's_order": {"agree": 3, "disagree": 0}, "mean_difference": -0.267, "mean_absolute_difference_as_percent_of_the_mean_size": 10.5, "mean_absolute_difference_in_changes_between_members_as_percent_of_their_mean_size": 5.6}, "PBEsol against r²SCAN+rVV10": {"on_each_member's_sign": {"agree": 3, "disagree": 0}, "on_each_pair's_order": {"agree": 3, "disagree": 0}, "mean_difference": -0.2, "mean_absolute_difference_as_percent_of_the_mean_size": 15.8, "mean_absolute_difference_in_changes_between_members_as_percent_of_their_mean_size": 30.6}, "LDA against r²SCAN+rVV10": {"on_each_member's_sign": {"agree": 3, "disagree": 0}, "on_each_pair's_order": {"agree": 3, "disagree": 0}, "mean_difference": 0.0667, "mean_absolute_difference_as_percent_of_the_mean_size": 13.2, "mean_absolute_difference_in_changes_between_members_as_percent_of_their_mean_size": 27.8}}}, {"quantity": "the wurtzite phase's C33, in GPa", "methods_and_checks": [{"for": ["AlN"], "about": "DFT, for one domain at 0 K, from structures that the learned potential PET-MAD proposed. Each functional has its own relaxations. Against measurements, the stiffness of stress-free cells in r²SCAN+rVV10 had errors of −16 to +14% (19 values) in AlN and its alloys."}, {"for": ["GaN"], "about": "DFT, for one domain at 0 K, from structures that the learned potential PET-MAD proposed. Each functional has its own relaxations. Against measurements, the stiffness of stress-free cells in r²SCAN+rVV10 had errors of −2 to +5% (5 values) in GaN."}, {"for": ["ZnO"], "about": "DFT, for one domain at 0 K, from structures that the learned potential PET-MAD proposed. Each functional has its own relaxations. Against measurements, the stiffness of stress-free cells in r²SCAN+rVV10 had errors of −19 to +14% (5 values) in ZnO and its alloys."}], "members": [{"member": "AlN", "r²SCAN+rVV10": 475.0, "r²SCAN": 473.0, "PBEsol": 441.0, "LDA": 463.0}, {"member": "GaN", "r²SCAN+rVV10": 474.0, "r²SCAN": 467.0, "PBEsol": 448.0, "LDA": 480.0}, {"member": "ZnO", "r²SCAN+rVV10": 290.0, "r²SCAN": 286.0, "PBEsol": 279.0, "LDA": 308.0}], "agreement": {"margin": 1.5, "all methods": {"on_each_member's_sign": {"agree": 3, "disagree": 0}, "on_each_pair's_order": {"agree": 2, "disagree": 1}}, "r²SCAN against r²SCAN+rVV10": {"on_each_member's_sign": {"agree": 3, "disagree": 0}, "on_each_pair's_order": {"agree": 2, "disagree": 0, "too_close_to_tell": 1}, "mean_difference": -4.33, "mean_absolute_difference_as_percent_of_the_mean_size": 1.0, "mean_absolute_difference_in_changes_between_members_as_percent_of_their_mean_size": 2.7}, "PBEsol against r²SCAN+rVV10": {"on_each_member's_sign": {"agree": 3, "disagree": 0}, "on_each_pair's_order": {"agree": 2, "disagree": 0, "too_close_to_tell": 1}, "mean_difference": -23.7, "mean_absolute_difference_as_percent_of_the_mean_size": 5.7, "mean_absolute_difference_in_changes_between_members_as_percent_of_their_mean_size": 12.4}, "LDA against r²SCAN+rVV10": {"on_each_member's_sign": {"agree": 3, "disagree": 0}, "on_each_pair's_order": {"agree": 2, "disagree": 0, "too_close_to_tell": 1}, "mean_difference": 4.0, "mean_absolute_difference_as_percent_of_the_mean_size": 2.9, "mean_absolute_difference_in_changes_between_members_as_percent_of_their_mean_size": 16.2}}}]}